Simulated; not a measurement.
{"formula": "RuPSe", "space_group": "P2_1/c", "property": "point defect", "of": {"defect": "Sb on Se's site"}, "method": {"name": "HSE06 supercell at one k-point, with the atoms held where r²SCAN left them after a search in PBEsol, and corrected for its size", "program": "VASP 6.6.1, with our DFT code for the band gap and the permittivities, and pydefect 0.10.1 for the correction"}, "notes": ["Charges from +1 to −1 were calculated, in a supercell of 72 atoms whose images lie 11.2 Å apart. There, at one mean-value k-point, away from Γ, VASP relaxed nine defect structures with PBEsol, and then, with r²SCAN, the best at each charge that the defect held. A relaxation stops, often at its first step in the second functional, once it is predicted to gain under 4 meV more in the first or 8 meV in the second, and that gain is counted. One that runs out of steps may have up to 50 meV left. The size correction (after Kumagai and Oba) uses a static permittivity of 26 to 27 by axis.", "Only the nearest neighbours are listed, so longer bonds may be left out."], "caution": "Some of these results are doubtful; see the notes after them.", "structure": {"cell": {"a": 5.937, "b": 5.948, "c": 6.016, "beta": 112.01}, "sites": [["Ru", "4e", 0.2355, 0.0098, 0.2102], ["P", "4e", 0.3553, 0.1282, 0.6203], ["Se", "4e", 0.1657, 0.6234, 0.308]], "relaxed_in": "r²SCAN", "starting_structure": "a calculated one from the Materials Project"}, "values": {"host_band_gap_eV": 0.82, "stable_charges": null, "transition_levels": [{"charges": "+1/-1", "above_valence_band_eV": null, "below_conduction_band_eV": null}]}, "ground_state": {"method": "r²SCAN", "program": "our DFT code", "energy_above_hull_meV_per_atom": 157, "magnetic_order": "none"}, "notes_on_the_results": {"notes": ["VASP then ran HSE06 on three of the defect's structures and on the perfect cell, with the atoms held. Those are the states that were stable in r²SCAN or might become so, and the hybrid hasn't tested any other charge. The valence-band top is the perfect cell's highest level, moved by r²SCAN's step from its k-point to the true top, and the gap of 0.8 eV is HSE06's by our DFT code.", "The study in r²SCAN has these doubts. At a charge of +1, but for the move of the valence-band top to HSE06's, holes are bound hardly more deeply than in the perfect crystal, if at all, and may lie on the host. So that charge isn't counted. Whether a charge more positive than −1 is stable isn't known, since that turns on an energy that this method can't give. The hybrid ran only on its structures, so a level beside a charge of +1 isn't settled here either.", "As the Fermi level rises through the gap, the defect's charge seems to go from +1 to −1. (+1/−1) isn't settled, and came out 0.27 eV above the valence-band top and 0.55 eV below the conduction-band bottom. It takes more than one electron at once, but there the charge 0 lies 0.08 eV higher, so near that a negative U isn't shown.", "Counting from the valence-band top, the study from r²SCAN's energies, in the same gap, has (+1/−1) at 0.37 eV. Not all of that study's levels are settled.", "At a charge of −1, it has 1 P at 2.45 Å and 3 Ru at 2.52 to 2.57 Å, where Se had 1 P at 2.40 Å and 3 Ru at 2.44 Å. At a charge of +1, it has 1 P at 2.45 Å and 3 Ru at 2.53 to 2.65 Å, where Se had 1 P at 2.40 Å and 3 Ru at 2.44 Å.", "The remaining notes are on the crystal's structure and ground state.", "The crystal lies 157 meV per atom above another structure of this formula, one from our own calculations in space group P2_1/c too but with its atoms arranged differently.", "In r²SCAN, a gap as narrow as this crystal's is often half the real one, or less."], "on_the_method": {"known_error": "Only two deep acceptors' levels were checked, which were 0.06 and 0.13 eV deeper than measured."}}, "run_times": {"this_property": ["Our DFT code, r²SCAN single point (12 atoms, 48 k-points): 6 s on 4 vCPUs (Intel Xeon 6975P-C).", "Our DFT code, HSE06 single point with band energies (12 atoms, 80 k-points, bands at 3 k-points): 2.1 min on 16 vCPUs (AMD EPYC).", "Our DFT code, HSE06 single point (12 atoms, 80 k-points): 64 s on 16 vCPUs (AMD EPYC).", "Our DFT code, r²SCAN single point with band energies (12 atoms, 96 k-points, bands at 4 k-points): 13 s on 4 vCPUs (AMD EPYC).", "Our DFT code, r²SCAN DFPT Γ-point phonons, permittivity and Born charges with their ground state (12 atoms, 120 k-points, further k-points of its own for the field's response): 1.9 min on 16 vCPUs (AMD EPYC).", "pydefect, finite-size charge corrections, 10 runs: 2 to 3 s each on 4 vCPUs, summing to 23 s.", "Its runs, timed or not, include those on the perfect crystal, and the semilocal search for the defect's structures."]}}